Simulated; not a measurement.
{"defect": "a regular Si atom, as a place where a carrier may trap itself", "place": "0.5 Å into the amorphous HfO₂ from interface 2, the first interface of SiO₂ with HfO₂", "stack": "HfO₂/SiO₂ on Si(001) (model 2)", "series": ["regular sites of one stack as traps, in a stack of HfO₂/SiO₂ on Si(001) (model 2)"], "model": "The clean cell has 289 atoms and is 10.9 × 10.9 Å in the plane. It repeats 16 Å of Si, 6 Å of amorphous SiO₂, 11 Å of amorphous HfO₂ and 6 Å of amorphous SiO₂, with no vacuum. The cell is a periodic stack of 16 Å of Si(001), at its own r²SCAN lattice in the plane, and 11 Å of amorphous HfO₂, of about 9.3 g/cm³, with 6 Å of amorphous SiO₂ between them on each side. The channel's two faces have 24 Si–O and 4 Si–H bonds, and 2 Si–Si between their own atoms. The film has just enough oxygen to close every shell. The learned potentials NEP89 and PET-MAD melted the film and cooled it over about 160 ps, with restraints that kept the faces' chosen bonds, the layers and a small dipole, and kept it from crystallising. It was chosen from several such quenches for a clean gap and a weak field in the channel, in r²SCAN. r²SCAN made and undid 48 defects in it, to let it settle, and relaxed its atoms and its period. A real interface has many local structures, and this is only one model. The disorder of so small a cell leaves a built-in field of about 0.6 V/nm in the film, in HSE06, which shifts its levels with depth.", "method": "Plane-wave PAW DFT in our DFT code, with waves that fade out about a cutoff of 510 eV and end at 561, the one k-point (¼, ¼, ¼) and 0.01 eV of Gaussian smearing. The meta-GGA r²SCAN and the screened hybrid HSE06 each relaxed all the atoms, at a fixed lattice. The learned potential PET-MAD, which knows no charge, relaxed 40 starts near this site and proposed 6 forms. Rough neutral single points, and then the relaxed states' orbitals, suggested which charges could be stable with the Fermi level between about -1.6 and 2.7 eV on HSE06's scale below. No charge past ±4 was tried, nor past ±2 in a cell that differs from the clean one only by an O atom or an added H. r²SCAN relaxed the likeliest forms, and some that were built by rule, with the charge 0 or −1. In each charge that it held, it also relaxed any new form among the lowest two that another learned potential found from those forms and 32 or more distortions. That search had two rounds, whose starts and forms are counted together, repeats included. The second had more and other distortions, and handed up to twice as many forms to r²SCAN. HSE06 relaxed the lowest of them and further starts, with the charge 0 or −1. Each charge's lowest state was then solved again, in every functional, with a free spin and a search for lower electronic states. A charge counts only if it stays at the defect. Its periodic images are removed by this study's own solution of Komsa and Pasquarello's model, with a Gaussian charge and a fitted dipole between layers of calculated permittivity, lined up at the far atoms. As a check, HSE06 relaxed each state again in a cell of twice the area, without that search. A layer's band edges are calculated apart, in the same functional on a k-mesh, and lined up by the potential at its inner atoms. They are the bulk material's, and lack a thin layer's confinement, though a monolayer's are those of the lone sheet. A crystal's have r²SCAN's shift from spin–orbit coupling, which nothing else has, and a glass's lie in the tails of its bands. No energy has vibrations or temperature.", "known_errors": "Against 10 measured levels of dangling bonds at Si and SiC under SiO₂, HSE06 was 0.58 eV off on average (28% of the gap). That failed our check, as it did no better between like cases than predicting no change. On Si its +1/0 levels were on average 0.31 eV too low (28%), and its 0/−1 levels 0.13 eV too high (12%). On SiC those of a C adatom over a second-layer C, which may not be the measured centre, were 2.01 eV too high (62%). Against 46 measured levels of main-group defects in bulk crystals, placed in the middle of such stacks' channels, HSE06 gave a value for 43, and was 0.13 eV off on average (7% of the gap). That missed our marks, but beat predicting no change between like cases. Against 24 measured levels of transition metals placed likewise, HSE06 was 0.18 eV off on average (13% of the gap). That passed our check. Against 9 measured levels in insulators, which are less surely assigned, HSE06 gave a value for 7, and was 0.54 eV off on average (8% of the insulator's calculated gap), mostly too low. That missed our marks, but beat predicting no change between like cases. Against 36 measured valence offsets at insulators, HSE06 was 0.73 eV off on average (36% of their size), mostly too low. That missed our marks, but beat predicting no change between like cases. HSE06's isotropic hyperfine couplings were a median of 22% from 9 measured ones. That missed our marks, but beat predicting no change between like cases. This stack's HSE06 barrier for holes from Si into amorphous SiO₂, as a mean over its interfaces, is 0.63 eV (14%) under the median of 4 laboratories' measurements. This stack's HSE06 barrier for holes from amorphous HfO₂ into amorphous SiO₂, as a mean over its interfaces, is 0.32 eV (32%) under the median of 2 laboratories' measurements. This stack's HSE06 barrier for electrons from the valence edge of Si into amorphous SiO₂, as a mean over its interfaces, is 0.60 eV (14%) under the median of 2 laboratories' measurements. A 4×4 k-mesh moved r²SCAN's formation energies of seven defects by up to 0.03 eV (about 1%) in a stack on Si that is 12 Å wide, and a Si vacancy's by 0.18 eV (about 5%) in one of 11 Å. The search for forms had one round unless the method says two, and it can miss a lower one, above all in a glass. After one round, a harder search put some charge over 0.1 eV lower in r²SCAN in 18 of 70 random defects, by 0.55 eV on average (19% of those formation energies) and up to 1.3. After two, a third round did so in 8 of 50 others, by 0.47 eV on average (23% of those formation energies) and up to 1.0. A state with fewer than two unpaired electrons had our DFT code's light search for lower electronic states, and its standard one lowered none of 180 such states. In 139 defects, VASP's r²SCAN levels on the same structures differed by 0.02 eV on average (0.8% of the first layer's HSE06 gap).", "notes": ["The clean stack has this site as it stands, so the formation energies are only those of charging or reshaping it.", "None of the other charges that were tried gave HSE06 a deep level in that range. This cell can't show a shallow level.", "The defect may have further levels in its own layer's wider gap, since a charge whose orbital lies in the bands of Si can't be kept on it here."], "conventions": "Edges, levels and orbitals count from each functional's own valence edge of Si, where that layer comes nearest to the defect. A formation energy has the Fermi level there. Atoms keep their numbers in the clean stack. The near atoms' places count from the defect's centre, with z across the layers. Each is at its periodic image nearest that, so a bond may cross the cell's edge. An IAO charge is an atom's charge in our DFT code's intrinsic atomic orbitals.", "the_site_in_the_clean_stack_in_HSE06": {"atoms": [{"atom": "Si170", "bonds_angstrom": ["O 1.617", "O 1.626", "O 1.633", "O 1.649"], "bond_angles_degrees": [94.8, 101.6, 109.2, 109.9, 120.6, 120.7], "iao_charge": 1.72}]}, "band_edges_eV": {"HSE06": {"Si": {"valence": 0.0, "conduction": 1.13}, "amorphous SiO₂": {"valence": -3.87, "conduction": 3.61}, "amorphous HfO₂": {"valence": -3.28, "conduction": 2.27}}, "HISS": {"Si": {"valence": 0.0, "conduction": 1.41}, "amorphous SiO₂": {"valence": -4.39, "conduction": 4.15}, "amorphous HfO₂": {"valence": -3.73, "conduction": 2.63}}, "TASK": {"Si": {"valence": 0.0, "conduction": 1.0}, "amorphous SiO₂": {"valence": -3.62, "conduction": 4.88}, "amorphous HfO₂": {"valence": -3.01, "conduction": 2.31}}, "r²SCAN": {"Si": {"valence": 0.0, "conduction": 0.76}, "amorphous SiO₂": {"valence": -3.26, "conduction": 3.11}, "amorphous HfO₂": {"valence": -2.74, "conduction": 1.7}}, "G₀W₀ from HSE06, in the bulk crystal, on HSE06's scale, with no like correction to the defect's levels": {"known_error": "G₀W₀'s edges aren't shown to be better than the hybrids'. It has no vertex terms or vibrations, its gap of Si is 1.41 eV, or 26% over the 1.12 measured at room temperature, and a start from r²SCAN made seven crystals' gaps 6 to 15% narrower.", "Si": {"valence": -0.55, "conduction": 0.86}}}, "lowest held charges as the Fermi level rises through the gap of Si": {"HSE06": ["0"], "HISS": ["0"], "TASK": ["0"], "r²SCAN": ["0"]}, "charge_states": [{"charge": "0", "formation_energy_eV": {"HSE06": 0.0, "HISS": 0.0, "r²SCAN": 0.0}, "in_HSE06": {"net_spin_moment_mu_B": 0, "atoms": [{"atom": "Si170", "bonds_angstrom": {"O186": 1.617, "O233": 1.626, "O160": 1.632, "O238": 1.649}, "bond_angles_degrees": [94.8, 101.6, 109.1, 109.9, 120.7, 120.8], "iao_charge": 1.72, "iao_charge_in_the_clean_stack": 1.72}], "largest_move_of_a_host_atom_angstrom": {"within 5 Å": 0.0, "beyond": 0.0}, "included_correction_for_periodic_images_eV": 0.0, "near_atoms_angstrom": {"Si170": [0.0, 0.0, 0.0], "O186": [0.39, 0.67, 1.42], "O233": [-0.7, 1.12, -0.95], "O160": [1.41, -0.7, -0.44], "O238": [-0.87, -1.4, -0.06], "O174": [-2.32, 0.62, 0.97], "Si273": [-2.01, 1.75, -0.17], "Hf231": [0.57, -2.64, -1.01], "Hf237": [2.7, -0.49, 1.34], "O164": [1.28, -1.63, 2.28], "Hf269": [-2.76, -1.63, 0.93], "Hf125": [-1.0, 1.93, 2.54], "O192": [-1.63, 3.02, 0.77], "O135": [-1.54, -1.83, 2.59], "O173": [1.2, -0.76, -3.27], "O165": [-1.36, -0.81, -3.21], "O249": [-3.44, -0.98, -1.28]}}, "change of HSE06's formation energy in a cell of twice the area, eV": 0.0}], "charges_tried_and_not_held": {"HSE06": {"−1": "an electron lay in the stack's own empty states, wholly or in part"}, "r²SCAN": {"−1": "an electron lay in the stack's own empty states, wholly or in part"}}, "run_times": ["r²SCAN relaxation in our DFT code (289 atoms): 183 s on 16 vCPUs (AMD EPYC).", "search of the defect's forms with the learned potential PET-MAD, 2 runs (289 atoms): 194 to 236 s each on 16 vCPUs (Intel Xeon).", "r²SCAN single point with a search for lower states in our DFT code (289 atoms): 187 s on 32 vCPUs (AMD EPYC).", "r²SCAN rough single points on the proposed forms in our DFT code (289 atoms): 185 s on 16 vCPUs (AMD EPYC 9755).", "r²SCAN relaxation in our DFT code, 3 runs (289 atoms): 11 to 36 s each on one H100.", "relaxations with a learned potential, and not DFT, 2 runs (289 atoms): 8 to 14 s each on one shared H100.", "r²SCAN single point with a search for lower states in our DFT code (289 atoms): 20 s on one H100.", "HSE06 relaxation in our DFT code (289 atoms): 627 s on 32 vCPUs (AMD EPYC).", "HSE06 single point with a search for lower states in our DFT code (289 atoms): 73 s on one H200.", "HSE06 relaxation in our DFT code, 3 runs (289 to 578 atoms): 28 to 181 s each on one H100.", "HSE06 single point with a search for lower states in our DFT code (289 atoms): 76 s on one H100.", "HISS single point with a search for lower states in our DFT code (289 atoms): 95 s on one H100.", "HISS single point with a search for lower states in our DFT code (289 atoms): 122 s on one H200.", "TASK single point with a search for lower states in our DFT code (289 atoms): 20 s on one H100.", "TASK single point with a search for lower states in our DFT code (289 atoms): 224 s on 32 vCPUs (AMD EPYC).", "HSE06 relaxation in our DFT code (578 atoms): 91 s on one H200."]}